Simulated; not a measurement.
{"formula": "Y2AgC", "space_group": "P2_1/m", "property": "electric field gradients and quadrupole couplings", "method": {"name": "r²SCAN", "program": "dft", "known_error": "In our tests on 74 crystals, none a known magnet or with a U, 83 quadrupole couplings lay typically 10% from the measured ones, but small ones can be far off, and in four salts with nearly degenerate d orbitals Fe's Mössbauer splittings were mostly 1.6 to 3 times too large."}, "notes": ["The gradients are for atoms at rest. Vzz is the tensor's principal value of largest size. A site's number counts its element's sites in the structure's order.", "The gradients are those of the magnetic state, whose order, uneven filling of the orbitals or slight distortion can give a site a gradient or an asymmetry that the structure's symmetry forbids. Where it makes a site's atoms differ, the largest is given."], "caution": "Some of these results are doubtful; see the notes after them.", "structure": {"cell": {"a": 6.338, "b": 3.668, "c": 7.609, "beta": 106.67}, "sites": [["Y", "2e", 0.018, 0.25, 0.3128], ["Y", "2e", 0.4766, 0.25, 0.6769], ["Ag", "2e", 0.2865, 0.25, 0.0015], ["C", "2e", 0.7539, 0.25, 0.504]], "relaxed_in": "r²SCAN", "starting_structure": "a calculated one from the Alexandria database"}, "values": {"sites": {"Y1": {"Vzz_1e21_V_per_m2": 3.96, "asymmetry": 0.11}, "Y2": {"Vzz_1e21_V_per_m2": 4.4, "asymmetry": 0.04}, "Ag": {"Vzz_1e21_V_per_m2": 3.0, "asymmetry": 0.41, "Vzz_axis": "at 39° to its shortest bond (to Y)"}, "C": {"Vzz_1e21_V_per_m2": 0.49, "asymmetry": 0.01}}}, "ground_state": {"method": "r²SCAN", "program": "dft", "energy_above_hull_meV_per_atom": 57, "magnetic_order": "ferromagnetic"}, "notes_on_the_results": {"notes": ["By Löwdin's projections, Ag's d orbitals hold 9.81 electrons, and dxy + dx²−y² − (dxz + dyz)/2 − dz² is +0.03, with z along the axis of Vzz. These counts move charge from anions to cations, so they compare only between sites with like neighbours, and to about 0.03 electron. A positive imbalance makes Vzz more positive, but uneven p orbitals, which aren't counted, often outweigh it.", "At Y1, Y2 and C, a coarser mesh of k-points may change the gradient by up to a quarter, or by 0.04 × 10²¹ V/m² where it is small.", "The remaining notes are on the crystal's structure and ground state.", "DFT often gives a metal weak moments that the real one lacks, so this one's may not be real."]}, "run_times": {"this_property": ["r²SCAN single point with electric field gradients, 2 runs (8 atoms, spin-polarised): 67 s (1,120 k-points) and 2.5 min (2,310 k-points) on 16 vCPUs (Intel Xeon).", "r²SCAN single point (8 atoms, 540 k-points, spin-polarised): 47 s on 16 vCPUs (Intel Xeon).", "Together these used 71 vCPU-minutes."]}}